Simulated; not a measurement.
{"formula": "La2Pd4Ga3Sn", "space_group": "P-4m2", "property": "electric field gradients and quadrupole couplings", "method": {"name": "r²SCAN", "program": "our DFT code", "known_error": "In our tests on 74 crystals, 83 quadrupole couplings of various elements lay typically 10% from the measured ones, and within 25% four times in five, though small ones can be far off."}, "notes": ["The gradients are for atoms at rest. Vzz is the tensor's principal value of largest size. A coupling is the size of eQVzz/h, for the isotope's tabulated quadrupole moment Q (Stone, IAEA, INDC(NDS)-0833, 2021). A site's number counts its element's sites in the structure's order.", "Spin–orbit coupling is left out, which can move the gradients at and beside Sn. In our tests it moved some heavy elements' by next to nothing, and Bi's in Bi₂Se₃ by over half."], "caution": "Some of these results are doubtful; see the notes after them.", "structure": {"cell": {"a": 4.482, "c": 10.142}, "sites": [["La", "2g", 0, 0.5, 0.2434], ["Pd", "1a", 0, 0, 0], ["Pd", "1b", 0.5, 0.5, 0], ["Pd", "2g", 0, 0.5, 0.6391], ["Ga", "1c", 0.5, 0.5, 0.5], ["Ga", "2g", 0, 0.5, 0.8837], ["Sn", "1d", 0, 0, 0.5]], "relaxed_in": "r²SCAN", "starting_structure": "a calculated one from the Alexandria database"}, "values": {"sites": {"La": {"Vzz_1e21_V_per_m2": 3.46, "asymmetry": 0.02, "isotope": "139La", "quadrupole_coupling_size_MHz": 17.2, "highest_NQR_line_MHz": 3.69}, "Pd1": {"Vzz_1e21_V_per_m2": 8.52, "asymmetry": 0.0, "isotope": "105Pd", "quadrupole_coupling_size_MHz": 136, "highest_NQR_line_MHz": 40.8}, "Pd2": {"Vzz_1e21_V_per_m2": 8.96, "asymmetry": 0.0, "isotope": "105Pd", "quadrupole_coupling_size_MHz": 143, "highest_NQR_line_MHz": 42.9}, "Pd3": {"Vzz_1e21_V_per_m2": 2.8, "asymmetry": 0.25, "isotope": "105Pd", "quadrupole_coupling_size_MHz": 44.7, "highest_NQR_line_MHz": 13.3}, "Ga1": {"Vzz_1e21_V_per_m2": -4.66, "asymmetry": 0.0, "Vzz_axis": "along c", "isotope": "69Ga", "quadrupole_coupling_size_MHz": 19.3, "highest_NQR_line_MHz": 9.63}, "Ga2": {"Vzz_1e21_V_per_m2": -2.85, "asymmetry": 0.12, "Vzz_axis": "along c (towards a neighbouring Pd)", "isotope": "69Ga", "quadrupole_coupling_size_MHz": 11.8, "highest_NQR_line_MHz": 5.91}, "Sn": {"Vzz_1e21_V_per_m2": -11.0, "asymmetry": 0.0}}}, "ground_state": {"method": "r²SCAN", "program": "our DFT code", "energy_above_hull_meV_per_atom": 9, "magnetic_order": "none"}, "notes_on_the_results": {"notes": ["By Löwdin's projections, Ga1's p orbital along the axis of Vzz holds 0.84 electrons, and the two across it 0.70 each on average; Ga2's p orbital along the axis of Vzz holds 0.81 electrons, and the two across it 0.75 each on average. These counts move charge from anions to cations, so they compare only between sites with like neighbours, and to about 0.03 electron. In our tests an imbalance of under 0.2 electron followed the gradient poorly.", "The gradient at Pd1, Pd2 and Pd3 is what is left of large parts that cancel. In our repeats of gradients over 0.3 × 10²¹ V/m² that passed our other checks, our DFT code's and VASP's sizes differed by over a quarter at 3 of 36 sites of Pd and 12 of 55 of Pt.", "At La, Pd1, Pd2, Pd3 and Sn, a coarser mesh of k-points may change the gradient by up to a quarter, or by 0.04 × 10²¹ V/m² where it is small."]}, "run_times": {"this_property": ["Our DFT code, r²SCAN single point with electric field gradients, 2 runs (10 atoms): 20 s (968 k-points) and 34 s (1,960 k-points) on 16 vCPUs (AMD EPYC).", "Our DFT code, r²SCAN single point (10 atoms, 432 k-points): 42 s on 4 vCPUs (AMD EPYC).", "Together these used 17 vCPU-minutes."]}}